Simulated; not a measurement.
{"formula": "RbPtPb2", "space_group": "Cmcm", "property": "plasma frequency and Fermi velocity", "method": {"name": "r²SCAN", "program": "The DFT code and BoltzTraP2 26.3.1", "known_error": "In our tests on 28 metals, its plasma frequencies missed the measured ones by 13% in the median and were mostly too high, most of all in the magnets Fe and FeSn, at 1.7 and 2.6 times the measured."}, "notes": ["BoltzTraP2 interpolated the bands from 380 irreducible k-points. The sums over the Fermi surface are at 300 K, without spin–orbit coupling. The plasma frequency is Drude's, unscreened. All electrons are taken to have one mean free path λ, which isn't calculated. Correlations that make electrons heavier are left out."], "structure": {"cell": {"a": 4.505, "b": 13.303, "c": 8.131}, "sites": [["Rb", "4c", 0, 0.0447, 0.25], ["Pt", "4c", 0, 0.7747, 0.25], ["Pb", "8f", 0, 0.3348, 0.051]], "relaxed_in": "r²SCAN", "starting_structure": "a calculated one from the Alexandria database"}, "values": {"plasma_frequency_eV": 3.39, "rms_fermi_velocity_1e5_m_per_s": 5.76, "resistivity_times_mean_free_path_1e-16_ohm_m2": 25.8, "lowest_plasma_frequency_eV": 2.32, "highest_plasma_frequency_eV": 3.94, "resistivity_times_mean_free_path_along_best_axis_1e-16_ohm_m2": 18.9, "resistivity_times_mean_free_path_along_worst_axis_1e-16_ohm_m2": 48.3}, "ground_state": {"method": "r²SCAN", "program": "dft", "energy_above_hull_meV_per_atom": 0, "magnetic_order": "none"}, "notes_on_the_results": {"notes": ["The plasma frequency is 3.94 eV along a, 3.69 along c and 2.32 along b, with a root mean square of 3.39. On their own k-mesh, these sums have 0.41 states per eV and atom at the Fermi level.", "The resistivity times λ is 18.9 × 10⁻¹⁶ Ω m² along a, 23.5 along c and 48.3 along b, with a harmonic mean of 25.8."]}, "run_times": {"this_property": ["r²SCAN single point with band energies (8 atoms, 225 k-points, bands at 60 k-points): 15 s on 4 vCPUs (Intel Xeon).", "r²SCAN single point with band energies, 4 runs (8 atoms, 225 k-points): from 11 s (bands at 168 k-points) to 23 s (bands at 320 k-points) on 16 vCPUs (Intel Xeon), summing to 61 s.", "BoltzTraP2, band interpolation and Boltzmann transport, 3 runs (8 atoms, 5 bands): from 3 s (60 irreducible k-points) to 4 s (380 irreducible k-points) on 4 vCPUs (Intel Xeon), summing to 11 s.", "Together these used 18 vCPU-minutes."]}}